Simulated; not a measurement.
{"material": "amorphous Al₃O₃N", "defect": "La in place of Al", "method": "These results are calculated by density functional theory, in the hybrid HSE06 unless a key names another functional. The film is modelled by 6 periodic cells, with no surface, which were chosen from 12 for a low energy and a wide gap. First the learned potential PET-MAD-S 1.6 quenched them from the melt at about 60 K/ps, with springs to keep hot anions from pairing. r²SCAN then aged each by keeping whichever of over 100 local disturbances lowered it, and r²SCAN+rVV10 relaxed it to zero stress. Plain r²SCAN then relaxed its atoms once more. Each site is a random Al atom of a cell. The film only relaxes about the defect, and isn't melted or annealed with it, so an impurity that was there during growth may be bonded otherwise. Our plane-wave PAW DFT code relaxed each charge at fixed volume and spin, first in r²SCAN (500 eV) from distorted starts and from the neighbouring charges' structures, and then in HSE06 (450 eV) from the best of those, at the k-point (¼, ¼, ¼), with Γ too for the band edges. Spin–orbit coupling and zero-point motion are left out. Charged cells have Kumagai and Oba's correction, and vertical levels that of Gake et al., both in our own code, with the film's dielectric constants from perturbation theory in r²SCAN, at Γ in one to three of its cells.", "known_error": "In our tests, mostly on vacancies, H and main-group guests in oxides and nitrides, a site's thermodynamic level in HSE06 moved by 0.05 eV in VASP at the same structures (root mean square), by 0.2 in a cell four times as large, and by 0.2 with 60% more starts, which moved a mean of six sites by 0.1. Most hardly moved, and a few by 1 eV or more. Those starts moved HSE06's vertical levels by 0.4 eV, and formation energies in both HSE06 and r²SCAN by 0.2, apart from two sites in Si₃N₄. Where we compared them, HSE06's gaps of such cells lay from about 1.5 eV under measured ones (SiO₂ and AlN) to about 1 over (Nb₂O₅), so whether a level near an edge is in a real film's gap isn't settled.", "check_against_measurements": "We found no measured level of an identified defect in an amorphous nitride. In HSE06, eleven vertical levels in amorphous oxides were 0.9 eV from measured absorption, photoemission and detrapping energies (root mean square), which misses our bar of 0.6, though an absorption also has the attraction that these leave out. The error in a change was 1.2 eV, against 2.1 for predicting none. HSE06's thermodynamic levels in two silicate glasses failed against redox potentials in melts: under 80% of pairs were in order, and changes were worse than predicting none. A melt compensates each charge and these cells don't, and the errors follow the defect's charge, by about 1 eV for each unit.", "definitions": "A level is the Fermi level at which two relaxed charges are equal in energy, whatever barrier lies between them. A vertical level keeps the atoms of its first charge, and has no attraction between electron and hole. Each method's edges are its own highest filled and lowest empty levels of the same cell with nothing added. They can be tail states, and they and the film's own traps can lie on the miscoordinated atoms that a fast quench leaves. U is the level at which a charge gains an electron less that at which it loses one. It is given only at sites where every carrier is on or beside the defect, and the spin on the La changes in both steps with no bond between anions made or broken, so its mean needn't be the difference of the mean levels. A carrier counts as spread if under about half of it lies in a sphere of 15 atoms' volume. So small a cell can't hold a shallow, hydrogen-like state. A state with no unpaired electron is spin-restricted. Each method has its own state of each charge, which is the lowest that it found, except that one with a spread carrier has to be 0.7 eV lower to count, and one with a carrier trapped elsewhere 0.5 eV. Charges that weren't tried can be lower, as the film itself can trap further carriers. A bond is any contact within 0.45 Å of the covalent radii's sum that no third atom bridges at over 80°. Formation energies have the Fermi level at the method's own valence edge, and exchange atoms with double hcp La and fcc Al. They leave out what the glass itself gained, where undoing the defect shows a gain. If the La held all the change, its formal valence would be the charge plus 3. An atom's spin or share is that in its Voronoi cell.", "charges_tried": ["+1", "0", "−1"], "site": "2 of 6", "place_angstrom": [8.48, 0.0, 2.88], "bonds_of_the_Al_that_was_there_in_r2scan": "O at 1.72, O at 1.78, N at 1.85, O at 1.85 Å", "the_host_cells_atoms_by_number_of_bonds_in_r2scan": {"Al": {"4": 33, "5": 14, "6": 1}, "N": {"4": 16}, "O": {"2": 1, "3": 46, "4": 1}}, "structure_before_relaxing_made_from_the_r2scan_host": {"lattice_angstrom": [[10.83, -0.021, -0.147], [-0.018, 10.621, 0.015], [-0.146, 0.015, 10.441]], "positions_angstrom": {"Al1": [10.69, 5.09, 6.1], "Al2": [5.33, 10.4, 3.78], "Al3": [3.83, 0.73, 1.38], "Al4": [0.95, 2.64, 6.53], "Al5": [10.08, 8.61, 6.7], "Al6": [8.13, 3.46, 7.27], "Al7": [7.91, 5.09, 4.01], "Al8": [6.47, 2.72, 2.48], "Al9": [2.58, 6.71, 5.22], "Al10": [0.28, -0.1, 8.35], "Al11": [0.52, 5.83, 0.44], "Al12": [1.4, 1.16, 0.45], "Al13": [2.4, 9.8, 6.02], "Al14": [5.52, 9.74, 6.76], "Al15": [6.26, 5.84, 8.37], "Al16": [10.57, 10.01, 4.4], "Al17": [7.61, 9.39, 5.25], "Al18": [5.13, 4.28, 5.08], "Al19": [6.81, 8.02, 2.64], "Al20": [9.78, 3.62, 1.84], "Al21": [5.9, 6.08, 0.78], "Al22": [2.0, 3.89, 9.03], "Al23": [5.61, 6.8, 5.37], "Al24": [7.56, 3.8, 10.16], "Al25": [9.07, 10.27, 0.11], "Al26": [6.55, 1.73, 5.51], "Al27": [9.34, 2.59, 4.32], "Al28": [3.84, 0.28, 8.81], "Al29": [3.45, 6.28, -0.08], "Al30": [4.07, 6.45, 3.14], "Al31": [4.03, 7.61, 7.81], "Al32": [1.47, 7.63, 7.89], "Al33": [8.14, 0.36, 7.85], "Al34": [9.42, 7.2, 4.07], "Al35": [9.36, 6.21, 8.26], "Al36": [2.45, 9.14, 3.05], "Al37": [1.61, 2.55, 3.37], "Al38": [6.6, 0.96, -0.03], "Al39": [2.16, 9.0, 0.1], "Al40": [8.26, 7.08, 0.03], "Al41": [3.68, 1.49, 5.9], "Al42": [1.11, 5.94, 3.24], "Al43": [5.14, 3.01, 8.13], "Al44": [5.31, 8.86, -0.07], "Al45": [10.78, 8.47, 1.59], "Al46": [10.2, 2.21, 9.25], "Al47": [3.98, 3.88, 2.24], "N48": [4.31, 5.56, 1.53], "N49": [4.08, 5.74, 4.91], "N50": [10.48, 0.5, 9.99], "N51": [4.77, 9.23, 8.45], "N52": [2.74, 0.24, 10.27], "N53": [6.61, 7.81, 0.82], "N54": [2.71, 8.03, 6.5], "N55": [2.49, 7.31, 3.38], "N56": [9.31, 8.7, 5.09], "N57": [7.06, 0.17, 6.4], "N58": [6.74, 4.03, 8.42], "N59": [4.36, 10.44, 5.41], "N60": [8.26, 3.55, 3.0], "N61": [5.06, 2.73, 6.18], "N62": [-0.16, 6.99, 7.38], "N63": [7.04, 9.61, 3.5], "O64": [1.22, 4.16, 7.43], "O65": [0.57, 9.86, 6.54], "O66": [10.7, 7.27, 2.91], "O67": [7.95, 6.73, 3.15], "O68": [5.43, 3.91, 3.37], "O69": [5.04, 6.16, 9.61], "O70": [2.9, 0.61, 7.28], "O71": [1.05, 7.47, 0.61], "O72": [1.55, 9.93, 4.37], "O73": [9.31, 0.78, 4.34], "O74": [8.66, 2.04, 8.21], "O75": [3.65, 3.57, 8.73], "O76": [5.44, 7.45, 3.58], "O77": [5.31, 1.39, 8.89], "O78": [1.87, 5.15, 10.28], "O79": [1.11, 5.73, 5.05], "O80": [7.54, -0.07, 9.43], "O81": [1.16, 2.73, -0.46], "O82": [10.95, 5.01, 1.82], "O83": [4.59, 2.29, 1.76], "O84": [6.26, 1.41, 3.76], "O85": [10.7, 2.56, 2.94], "O86": [9.31, 8.52, 0.47], "O87": [3.93, 10.11, 2.73], "O88": [5.23, 6.51, 7.14], "O89": [6.66, 5.3, 5.25], "O90": [7.48, 5.35, 0.52], "O91": [7.72, 6.85, 8.64], "O92": [2.14, 1.5, 2.04], "O93": [9.98, 9.72, 2.68], "O94": [10.52, 3.32, 5.43], "O95": [9.37, 5.64, 4.89], "O96": [2.41, 4.09, 3.03], "O97": [6.35, 8.34, 5.93], "O98": [9.41, 3.28, 0.08], "O99": [9.66, 6.06, 9.97], "O100": [9.35, 4.68, 7.42], "O101": [9.41, 9.77, 7.85], "O102": [1.44, 9.54, 1.67], "O103": [2.12, 2.13, 5.17], "O104": [2.76, 6.8, 8.72], "O105": [6.78, 2.63, 0.64], "O106": [5.39, 10.5, 0.67], "O107": [8.13, 0.56, 1.3], "O108": [7.92, 2.83, 5.64], "O109": [3.71, 8.1, 0.36], "O110": [0.3, 1.59, 7.77], "O111": [1.25, 9.09, 8.89], "La112": [8.48, 0.0, 2.88]}}, "gap_in_hse06_ev": 4.77, "gap_in_r2scan_ev": 3.84, "levels": [{"charges": "+1/0", "above_valence_edge_in_hse06_ev": 1.59, "below_conduction_edge_in_hse06_ev": 3.18, "above_valence_edge_in_r2scan_ev": 1.01, "notes_on_hse06": ["Here a carrier lies mainly on the film's atoms beyond the defect's first neighbours at charge +1, in a trap that the film has anyway or that the defect made."]}, {"charges": "0/−1", "above_valence_edge_in_hse06_ev": 5.3, "below_conduction_edge_in_hse06_ev": -0.54, "above_valence_edge_in_r2scan_ev": 4.55, "notes_on_hse06": ["Here it lies above the conduction edge, so charge −1 is at best metastable."]}], "vertical_levels": [{"from_charge": "−1", "to_charge": "0", "above_valence_edge_in_hse06_ev": 3.62, "below_conduction_edge_in_hse06_ev": 1.14}], "states_in_hse06": [{"charge": "+1", "unpaired_electrons": 1, "carriers": "some trapped elsewhere in the film", "lowest_of_the_charges_tried_at_fermi_levels": "below 1.59 eV", "formation_energy_in_r2scan_ev": 0.38, "correction_included_in_hse06_ev": 0.46, "bonds_of_the_added_La": "O at 2.11, O at 2.23, N at 2.39, O at 2.48, O at 2.68, N at 2.98, O at 2.99 Å", "atoms_with_most_spin": [{"atom": "N49", "spin": 0.84, "from_the_added_atom_angstrom": 7.2, "bonds": "Al at 1.81, Al at 1.82, Al at 1.90 Å"}], "other_minima": [{"uncorrected_energy_over_this_in_hse06_ev": 1.0, "unpaired_electrons": 1}, {"uncorrected_energy_over_this_in_hse06_ev": 1.59, "unpaired_electrons": 1, "carriers": "on or beside the defect"}], "unpaired_electrons_tried_in_either_method": [1], "starts": {"HSE06": 3, "r²SCAN": 8}, "largest_force_ev_per_angstrom": 0.033, "relaxed_positions_of_atoms_that_moved_over_0.15_angstrom": {"Al8": [6.22, 2.81, 2.43], "Al9": [2.58, 6.83, 5.12], "Al12": [1.38, 0.96, 0.51], "Al15": [6.38, 5.84, 8.22], "Al22": [1.89, 3.69, 9.01], "Al23": [5.56, 6.81, 5.2], "Al25": [9.08, 10.02, -0.43], "Al27": [9.42, 2.68, 4.43], "Al29": [3.63, 5.52, -0.57], "Al30": [3.92, 7.08, 2.21], "Al33": [8.14, 0.31, 7.67], "Al36": [2.38, 9.29, 3.06], "Al38": [6.66, 0.92, -0.27], "Al47": [3.87, 4.02, 2.27], "N48": [4.25, 5.5, 1.24], "N49": [4.01, 5.71, 5.16], "N50": [10.54, 0.35, 9.91], "N63": [6.86, 9.57, 3.46], "O64": [1.35, 4.03, 7.4], "O68": [5.3, 4.02, 3.38], "O69": [5.17, 6.15, 9.45], "O73": [9.7, 0.94, 4.73], "O75": [3.69, 3.88, 8.95], "O76": [5.31, 7.27, 3.35], "O78": [1.73, 5.05, 10.12], "O80": [7.32, -0.35, 9.06], "O81": [1.15, 2.56, -0.43], "O83": [4.5, 2.42, 1.76], "O93": [10.1, 9.74, 2.79], "O94": [10.61, 3.49, 5.39], "O107": [8.25, 0.6, 0.53], "O109": [3.85, 8.22, 0.74], "La112": [8.43, 0.58, 2.63]}}, {"charge": "0", "unpaired_electrons": 0, "lowest_of_the_charges_tried_at_fermi_levels": "above 1.59 eV", "formation_energy_in_r2scan_ev": 1.39, "bonds_of_the_added_La": "O at 2.11, O at 2.22, N at 2.39, O at 2.47, O at 2.67, O at 2.94, N at 2.96 Å", "unpaired_electrons_tried_in_either_method": [0], "starts": {"HSE06": 1, "r²SCAN": 8}, "largest_force_ev_per_angstrom": 0.02, "relaxed_positions_of_atoms_that_moved_over_0.15_angstrom": {"Al8": [6.25, 2.75, 2.42], "Al10": [0.42, -0.06, 8.29], "Al25": [9.13, 10.03, -0.46], "Al27": [9.44, 2.67, 4.47], "Al33": [8.15, 0.35, 7.67], "Al38": [6.67, 0.84, -0.29], "N57": [7.07, 0.18, 6.25], "O73": [9.73, 0.93, 4.74], "O80": [7.36, -0.38, 9.04], "O93": [10.14, 9.76, 2.78], "O94": [10.61, 3.5, 5.42], "O107": [8.25, 0.55, 0.54], "La112": [8.49, 0.6, 2.63]}}, {"charge": "−1", "unpaired_electrons": 1, "carriers": "on or beside the defect", "formation_energy_in_r2scan_ev": 5.94, "correction_included_in_hse06_ev": -0.07, "bonds_of_the_added_La": "O at 2.15, O at 2.31, N at 2.37, O at 2.48, O at 2.72, Al at 2.93, N at 2.94, O at 3.02 Å", "atoms_with_most_spin": [{"atom": "Al8", "spin": 0.39, "from_the_added_atom_angstrom": 2.9, "bonds": "O at 1.82, O at 1.84, O at 1.94, O at 1.95, La at 2.93 Å"}, {"atom": "La112", "spin": 0.21}], "unpaired_electrons_tried_in_either_method": [1], "starts": {"HSE06": 1, "r²SCAN": 8}, "largest_force_ev_per_angstrom": 0.026, "relaxed_positions_of_atoms_that_moved_over_0.15_angstrom": {"Al8": [6.15, 2.55, 2.3], "Al25": [9.08, 10.12, -0.32], "Al27": [9.5, 2.72, 4.45], "Al33": [8.16, 0.36, 7.7], "Al38": [6.64, 0.92, -0.25], "N60": [8.43, 3.61, 3.11], "N63": [6.87, 9.6, 3.51], "O73": [9.81, 0.99, 4.77], "O77": [5.3, 1.35, 8.74], "O80": [7.39, -0.32, 9.11], "O83": [4.46, 2.3, 1.65], "O84": [6.0, 1.43, 3.89], "O93": [10.11, 9.81, 2.74], "O94": [10.63, 3.54, 5.45], "O95": [9.34, 5.79, 4.96], "O105": [6.6, 2.65, 0.42], "O107": [8.21, 0.65, 0.64], "La112": [8.37, 0.69, 2.78]}}]}